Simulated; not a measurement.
{"material": "amorphous Al₆₃Mg₂₁Zr₁₆ oxide", "nominal_atomic_percent": {"Al": 25.45, "Mg": 8.48, "O": 59.6, "Zr": 6.46}, "how_its_cells_were_made": "The learned potential PET-MAD-S 1.6 cooled 6 melts of about 102 atoms (starting temperature 3000 to 3700 K) at 67 to 81 K/ps, with its pressure corrected to DFT's, to 45% of their starting temperature, and then to 300 K in a few ps. VASP, in r²SCAN+rVV10 without spin, then relaxed each glass's atoms and volume at 0 K. Springs kept the hot anions from pairing. So fast a quench leaves more disorder than a real glass has, and the composition may really crystallise or unmix.", "cell": "Number 5 of 6. One cell's values scatter about the glass's.", "atoms_in_the_cell": {"Al": 26, "Mg": 8, "O": 61, "Zr": 7}, "structure": {"method": "A learned potential's quench, last relaxed in r²SCAN+rVV10 by our DFT code.", "cubic_cell_side_angstrom": 10.489, "positions_angstrom": {"Al": [[10.06, 4.52, 5.28], [5.09, 6.35, 5.94], [0.96, 2.18, 1.12], [0.76, 0.46, 8.77], [8.59, 3.17, 1.03], [3.85, 3.79, 10.27], [5.4, 3.76, 8.03], [4.57, 9.0, 10.14], [7.72, 0.46, 2.48], [8.72, 7.26, 9.55], [6.33, 9.85, 4.73], [4.92, 7.19, 3.29], [1.09, 2.88, 7.25], [3.08, 6.41, 0.76], [5.74, 3.5, 2.18], [3.41, 10.39, 5.15], [7.42, 5.62, 3.86], [0.98, 7.85, 9.33], [10.01, 9.91, 0.64], [7.75, 2.89, 4.1], [6.77, 1.99, 6.84], [2.12, 5.98, 3.86], [3.09, 8.55, 7.5], [3.01, 3.82, 2.32], [0.66, 9.58, 6.56], [0.99, 1.57, 4.49]], "Mg": [[0.68, 4.71, 9.9], [8.33, 7.13, 6.31], [8.92, 0.3, 5.93], [3.84, 1.17, 8.0], [7.35, 8.19, 2.38], [3.86, 6.08, 8.53], [0.58, 6.33, 6.97], [8.71, 4.26, 8.25]], "O": [[8.75, 4.36, 4.13], [2.18, 5.47, 2.06], [6.21, 9.43, 9.67], [7.9, 1.87, 5.52], [7.25, 4.27, 1.4], [3.32, 10.13, 3.42], [0.84, 5.7, 5.05], [4.98, 10.13, 5.89], [8.29, 2.16, 2.57], [3.75, 7.5, 2.08], [1.53, 7.71, 3.57], [10.08, 0.27, 7.47], [6.72, 6.36, 5.35], [2.57, 2.88, 0.81], [6.36, 10.16, 1.53], [4.47, 2.61, 9.11], [3.95, 6.42, 4.56], [2.66, 1.51, 5.24], [2.61, 4.18, 4.01], [10.3, 3.5, 0.83], [8.55, 0.28, 0.85], [2.39, 9.3, 6.06], [7.71, 7.5, 0.57], [8.02, 5.54, 9.57], [9.32, 5.38, 6.64], [2.22, 7.08, 7.96], [4.05, 9.68, 8.51], [9.91, 8.69, 9.91], [10.4, 6.45, 9.06], [0.64, 0.72, 0.03], [8.41, 9.65, 3.43], [4.51, 4.55, 1.35], [2.69, 5.16, 9.93], [4.72, 7.61, 7.15], [4.27, 2.59, 2.98], [7.5, 9.4, 5.97], [3.71, 10.01, 0.82], [8.7, 7.02, 3.68], [1.92, 1.5, 8.01], [6.3, 6.35, 2.56], [1.41, 9.32, 8.34], [0.26, 9.33, 2.1], [5.76, 2.06, 1.01], [7.75, 7.81, 8.09], [1.04, 1.79, 2.79], [2.44, 3.87, 6.8], [8.08, 2.47, 9.98], [4.52, 7.22, 10.2], [5.78, 8.61, 3.68], [5.26, 4.89, 9.38], [4.7, 4.89, 6.8], [10.21, 8.13, 6.07], [0.08, 3.6, 8.42], [5.03, 2.27, 6.64], [6.31, 0.83, 3.72], [0.24, 2.82, 5.59], [7.06, 3.5, 7.6], [6.32, 3.94, 3.85], [0.22, 10.47, 4.95], [6.83, 0.69, 8.02], [1.94, 7.78, 0.32]], "Zr": [[6.26, 9.14, 7.66], [2.28, 8.93, 2.08], [6.5, 5.87, 0.32], [3.71, 3.4, 5.46], [4.75, 0.68, 2.25], [10.07, 8.42, 3.93], [6.93, 0.9, 10.18]]}}, "density": {"method": "The volume that VASP's r²SCAN+rVV10 gave after the learned potential's quench.", "known_error": "It was 4% from the measured density (root mean square) in 45 oxide glasses and dense films.", "g_per_cm3": 3.61}, "thermal_conductivity": {"method": "Calculated by the harmonic theory of Allen and Feldman, in r²SCAN+rVV10 without spin, by our plane-wave PAW DFT code. That relaxed the cell's atoms again at its volume, to 0.003 eV/Å, and found its force constants by perturbation theory, at 500 eV and Γ. They were interpolated to 4×4×4 wavevectors, with the long-ranged forces of the Born charges. A mode's diffusivity sums its couplings to the others by the heat flux, and we gave that sum's delta function a Gaussian's standard deviation of 1.4 meV, which is four spacings of the lower half of the modes. The modes have Bose–Einstein statistics, and the structure is frozen at every temperature. Anharmonicity, the long free paths of sound waves, any electrons' heat and a film's interfaces are left out.", "known_error": "It usually reads low, and it failed its check on films. For about 55 bulk oxide glasses at room temperature, it gave a median 0.8 of the measured value, and 0.65 to 1.1 for eight in ten. About a quarter of those were measured as diffusivities, which we multiplied by our own heat capacities. For 19 oxide and nitride films the median was 0.8 too, but that range was 0.5 to 1.6, and it predicted the changes between one laboratory's films no better than assuming none. In–Zn and In–Ga–Zn oxides read 0.45 to 0.75, and no oxide of Hf or Zr could be checked. Other temperatures are nearly unchecked, and the cold values can be much lower still, as Si₃N₄'s was at 100 K.", "at_300_k_w_per_m_k": 1.26, "along_x_y_and_z_at_300_k_w_per_m_k": [1.23, 1.24, 1.31], "by_temperature_w_per_m_k": {"100 K": 0.503, "150 K": 0.782, "200 K": 0.993, "250 K": 1.15, "300 K": 1.26, "400 K": 1.4, "500 K": 1.48, "600 K": 1.53}}, "dielectric_response": {"method": "Perturbation theory in r²SCAN+rVV10 by our DFT code, on a shifted 2×2×2 mesh, with the ions' part from the harmonic modes at Γ. One soft mode can dominate that part in a cell.", "known_error": "These weren't themselves checked against measurements. In 356 oxide cells both constants were a median 2% above those of a method in VASP, whose static constant erred by about 25% against measured oxides. That one was 1.6 to 1.8 times too high for five of nine films with much La or Zr, and only 0.4 to 0.6 of the four highest measured constants, those of Nb₂O₅, SrTa₂O₆, LaLuO₃ and a bismuth borate.", "electronic_dielectric_constant": 3.15, "static_dielectric_constant": 10.9, "mean_born_charges_e": {"Al": 2.76, "Mg": 2.11, "O": -1.97, "Zr": 4.54}}, "run_times": ["r²SCAN+rVV10 relaxation, perturbation theory with a field and Allen–Feldman sums in our DFT code (102 atoms): 447 s on 16 vCPUs (AMD EPYC)."]}